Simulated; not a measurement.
{"formula": "Mg2SnSiP4", "space_group": "I-4", "property": "core-level binding energy in X-ray photoemission", "of": {"line": "Sn 3d5/2"}, "method": {"name": "HSE06 without the valence electrons' spin–orbit coupling, with a core electron taken out of one atom in a supercell of 64 atoms, and the valence electrons relaxed (ΔSCF)", "program": "dft", "known_error": "In our tests without moments, this calculation in HSE06 put 15 measured lines of elements past Ti too low by 0.4 to 2.8 eV, so only differences between one element's crystals should be set against measurements."}, "notes": ["The hole leaves the supercell charged. The DFT code adds 0.23 eV for its periodic images, with the electrons' permittivity of 7.8 to 8.3 that it gives in r²SCAN.", "Counted from the valence band's top, an energy tells as much of that top as of the atom's charge, and a spectrum that is counted from the Fermi level would lie higher.", "The energies are the calculation's own, with no measured line to set their scale. In the supercell, the DFT code's search for a lower state of the electrons was off. Satellites, vibrations and surfaces are left out.", "The remaining notes are on the crystal's structure and ground state.", "The gap in r²SCAN is typically 20 to 30% too narrow, by our tests."], "structure": {"cell": {"a": 5.8, "c": 10.888}, "sites": [["Mg", "2a", 0, 0, 0], ["Mg", "2c", 0, 0.5, 0.25], ["Sn", "2b", 0, 0, 0.5], ["Si", "2d", 0, 0.5, 0.75], ["P", "8g", 0.2287, 0.273, 0.8661]], "relaxed_in": "r²SCAN", "starting_structure": "a calculated one from the Open Quantum Materials Database"}, "values": {"binding_energy_from_the_valence_band_top_eV": 482.22, "counted_from": "the valence band's top"}, "ground_state": {"method": "r²SCAN", "program": "dft", "energy_above_hull_meV_per_atom": 4, "magnetic_order": "none"}, "notes_on_the_results": {"notes": ["The same calculation in plain r²SCAN gives 484.93 eV. Part of that difference is the core's own, and alike in all of the element's crystals."]}, "run_times": {"this_property": ["HSE06 single point (8 atoms, 72 k-points): 18 s on 16 vCPUs (AMD EPYC).", "r²SCAN DFPT permittivity and Born charges with their ground state (8 atoms, 5×5×5 k-mesh, further k-points of its own for the field's response): 14 s on 16 vCPUs (AMD EPYC).", "pydefect, image-charge correction: 2 s on 4 vCPUs (AMD EPYC).", "HSE06 ΔSCF core-level binding energy from a ground state and a spin-polarised core-hole run (64 atoms, 9 k-points): 19 min on 32 vCPUs (AMD EPYC).", "r²SCAN single point (8 atoms, 72 k-points): 7 s on 4 vCPUs (AMD EPYC).", "r²SCAN ΔSCF core-level binding energy from a ground state and a spin-polarised core-hole run (64 atoms, 9 k-points): 41 s on 16 vCPUs (AMD EPYC).", "Together these used 10 vCPU-hours."]}}